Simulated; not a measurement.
{"formula": "IrV2Te6", "space_group": "C2/m", "property": "magnetic ground state among collinear orders", "method": {"name": "r²SCAN", "program": "dft", "known_error": "On metals of V to Ni other than oxides and halides in our tests, it told rightly whether a magnet has a net moment or is an antiferromagnet in 82 of 96, made strong magnets' net moments 14% too large on average, and gave moments to 13 of 22 that have no magnetic order. Its competing phases and elements may have used any of our builds. Put on one zero, their energies agreed within 0.13 meV per atom in nine of ten, but about one magnetic run in fifty ended in another state."}, "notes": ["The moments are spins alone, and a site's is that within a sphere whose radius is about 0.4 of its atom's shortest bond.", "A label such as Te1 counts that element's sites, in the structure's order.", "The values with spin–orbit coupling rest on a further run, with no atom moved and the spins started along c. All the others leave it out.", "Plain r²SCAN's moments in the antiferromagnetic metals that we tested were about right where the measured ones are large, but 1 to 2 μB too high where those are about 2 μB or less. Plain r²SCAN also gives moments, small or large, to many metals that have no magnetic order."], "caution": "Some of these results are doubtful; see the notes after them.", "values": {"magnetic_order": "antiferromagnetic", "kind_of_order_is_decided_in_this_method": true, "net_moment_μB_per_formula_unit": 0.0, "site_moments_μB": {"V": [1.91, -1.91], "Te1": [0.12, -0.12], "Te2": [0.13, -0.13], "Te3": [0.04, -0.04]}, "with_spin_orbit": {"sizes_of_spin_moments_μB": {"V": 1.92}}, "without_it_on_the_same_k_points": {"sizes_of_spin_moments_μB": {"V": 1.91}}, "list_of_orders": [{"order": "the ground state's order (spins opposed in none of the V–V pairs at 3.76 Å, none at 5.64 Å, none at 6.67 Å and all at 6.69 Å)", "energy_meV_per_magnetic_atom": -9.0}, {"order": "parallel spins", "energy_meV_per_magnetic_atom": 0}, {"order": "spins opposed in none of the V–V pairs at 3.76 Å, all at 5.64 Å, all at 6.67 Å and all at 6.69 Å", "energy_meV_per_magnetic_atom": 1.0}, {"order": "spins opposed in none of the V–V pairs at 3.76 Å, all at 5.64 Å, all at 6.67 Å and none at 6.69 Å", "energy_meV_per_magnetic_atom": 11.7}, {"order": "spins opposed in all of the V–V pairs at 3.76 Å, none at 5.64 Å, all at 6.67 Å and all at 6.69 Å", "energy_meV_per_magnetic_atom": 22}]}, "structure": {"cell": {"a": 19.726, "b": 4.029, "c": 5.644, "beta": 90.32}, "sites": [["Ir", "2a", 0, 0, 0], ["V", "4i", 0.3304, 0, 0.4902], ["Te", "4i", 0.1168, 0, 0.7666], ["Te", "4i", 0.2143, 0, 0.2287], ["Te", "4i", 0.4545, 0, 0.7229]], "relaxed_in": "r²SCAN", "starting_structure": "a calculated one from the Open Quantum Materials Database"}, "ground_state": {"method": "r²SCAN", "program": "dft", "energy_above_hull_meV_per_atom": 98}, "notes_on_the_results": {"notes": ["By their coarse meshes of k-points, the list's energies can be several meV off.", "Spins are parallel out to 6.67 Å, and opposed in all of the V–V pairs at 6.69 Å and in none at 6.83 Å. The spins form (100) layers 3.2 to 6.7 Å apart, two up and two down.", "This is the lowest state found from 13 collinear starts. The list's distances and energies, per V, are from rougher runs with fewer k-points, on the structure relaxed from parallel spins. With the full k-points, and relaxed only where that promised a gain, this state lies 11.9 meV per V below parallel spins. Relaxing this order promised next to no gain, so its structure is the one to which the parallel start relaxed. The list leaves out further states, from +24 up."]}}